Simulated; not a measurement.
{"formula": "CsK2SbS4", "space_group": "I-42m", "property": "relaxed structure and formation energy", "method": {"name": "r²SCAN+rVV10", "program": "dft"}, "notes": ["A learned potential took the relaxation's first steps, and DFT finished it. No distortion of lower symmetry was looked for, except any that an order of spins or orbitals brings, so the crystal may be unstable against one.", "The values with spin–orbit coupling rest on a further run, with no atom moved. All the others leave it out.", "The hull is built from a list of measured and predicted phases of these elements, in the same method. Most of those were relaxed by a learned potential and then loosely by DFT, which in a few left the potential's cell as it was.", "The formation energy is relative to bcc Cs, bcc K, rhombohedral Sb and orthorhombic S₈.", "Our list of phases has no other structure of this formula, so none was compared.", "The gap in r²SCAN+rVV10 is typically 20 to 30% too narrow, by our tests."], "values": {"formation_energy_eV_per_atom": -1.043, "energy_above_hull_meV_per_atom": 55, "cohesive_energy_eV_per_atom": 3.26, "band_gap_eV": 2.77, "gap_is_direct": true, "least_direct_gap_eV": 2.77, "density_g_per_cm3": 2.79, "volume_Å3_per_atom": 34.36, "magnetic_order": "none", "formation_energy_with_spin_orbit_eV_per_atom": -1.04, "band_gap_with_spin_orbit_eV": 2.76, "least_direct_gap_with_spin_orbit_eV": 2.76, "dimensions_of_bonding": 3, "is_polar": false, "nearest_neighbours_Å": {"Sb–S": 2.34, "K–S": 3.07, "Cs–S": 3.65}, "neighbours": {"Cs": "8 S (4 at 3.65 and 4 at 3.87 Å) [CsS₈ triangular dodecahedron]", "K": "4 S at 3.07 Å [KS₄, with angles of 95 and 146°]", "Sb": "4 S at 2.34 Å [SbS₄ tetrahedron, angles 107 to 114°]", "S": "1 Sb at 2.34 Å, 2 K at 3.07 Å and 2 Cs at 3.65 and 3.87 Å"}, "lowest_mixture_of_other_formulas": [{"formula": "K3SbS4", "space_group": "Cmc2_1", "share_of_atoms": 0.667, "formation_energy_eV_per_atom": -1.079, "structure_is_from": "the Materials Project"}, {"formula": "Cs3SbS4", "space_group": "Pnma", "share_of_atoms": 0.333, "formation_energy_eV_per_atom": -1.135, "structure_is_from": "the Materials Project"}], "energy_above_that_mixture_meV_per_atom": 55}, "structure": {"cell": {"a": 7.937, "c": 8.725}, "sites": [["Cs", "2a", 0, 0, 0], ["K", "4d", 0, 0.5, 0.25], ["Sb", "2b", 0, 0, 0.5], ["S", "8i", 0.1747, 0.1747, 0.3534]], "relaxed_in": "r²SCAN+rVV10", "before_relaxation": {"source": "a calculated one from the Alexandria database", "space_group": "I-42m", "cell": {"a": 8.056, "c": 9.051}, "sites": [["Cs", "2a", 0, 0, 0], ["K", "4d", 0, 0.5, 0.25], ["Sb", "2b", 0, 0, 0.5], ["S", "8i", 0.1723, 0.1723, 0.3541]]}}, "notes_on_the_results": {"notes": ["No moments survive from a start with parallel spins.", "The band gap is direct, at the zone-boundary point k = (0, 0, 1). Here k is in the reciprocal axes of the conventional cell."], "on_the_method": {"known_error": "On compounds with a large volume per atom in our tests, it missed measured formation enthalpies by 0.06 eV per atom and volumes by 1.7% on average. Its competing phases and elements may have used any of our builds. Put on one zero, their energies agreed within 0.13 meV per atom in nine of ten, but about one magnetic run in fifty ended in another state."}}, "run_times": {"relaxation_and_ground_state": ["The learned potential PET-MAD, first guess at the structure, which DFT may not use (8 atoms): 12 s on 4 vCPUs (AMD EPYC).", "r²SCAN+rVV10 single point, 3 runs (8 atoms): from 8 s (3×3×3 k-mesh) to 18 s (32 k-points, spin-polarised) on 4 vCPUs (Intel Xeon), summing to 40 s.", "r²SCAN+rVV10 relaxation (8 atoms, 32 k-points, 6 steps): 20 s on 4 vCPUs (Intel Xeon).", "r²SCAN+rVV10 single point with band energies, 2 runs (8 atoms, 32 k-points): 11 s (bands at 3 k-points) and 15 s (bands at 37 k-points) on 4 vCPUs (Intel Xeon).", "r²SCAN+rVV10+SOC single point with band energies (8 atoms, 3×3×3 k-mesh, bands at 7 k-points): 10 s on 16 vCPUs (AMD EPYC).", "Together these used 9.2 vCPU-minutes."]}}